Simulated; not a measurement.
{"material": "amorphous Si₅₂Al₃₀B₁₀Ba₈ oxide", "family": "silicate glasses and oxynitrides", "design": {"base": "Si", "second": "Ba", "second_percent": 8, "third": "B", "third_percent": 10, "fourth": "Al", "fourth_percent": 30, "nitrogen": 0}, "nominal_atomic_percent": {"Al": 11.03, "B": 3.68, "Ba": 2.94, "O": 63.24, "Si": 19.12}, "method": "The learned potential PET-MAD-S 1.6 cooled 6 melts of about 100 atoms (starting temperature 4200 to 4500 K) at 120 K/ps, with its pressure corrected to DFT's, to 45% of their starting temperature, and then to 300 K in a few ps. r²SCAN+rVV10 then relaxed each glass's atoms and volume at 0 K. Springs kept the hot anions from pairing. So fast a quench leaves more disorder than a real glass has, and the composition may really crystallise or unmix. VASP then calculated the cells in r²SCAN+rVV10 at one k-point, without spin. A cell counts as relaxed if no force is over 0.15 eV/Å. A learned potential proposes how the ions follow a strain or a field, and directions in which it slides are pinned. That can leave one cell's modulus a fifth too high. The moduli are Voigt's averages, an upper bound. Neighbours are counted within 1.32 times the cation's usual distance to its three nearest anions, and their means are over the cations. The mean bond length averages each kind of bond's median. The formation energy is from the elements' crystals and molecules, whose runs had their own cutoff and k-meshes, with no correction. The electrons' responses are plain r²SCAN's. The spectrum is of independent electrons on a finer mesh, with the empty bands raised by HSE06's shift. Tauc's line is fitted where α is 30,000 to 200,000 per cm, and no gap is given where it ends well below the cells' lowest transitions. The index is at 633 nm, from ε∞ in a finite field, with that spectrum's dispersion.", "check_against_measurements": {"summary": "Against measurements on dense films and bulk glasses of oxides and oxynitrides, this method's mean error, and its root-mean-square error in a change, were: density 1% low and 5% (45 cases); Young's modulus 18% low and 21% (29 cases); index 1% high and 3% (34 cases); dielectric constant κ 3% low and 37% (76 cases); Tauc gap 13% low and 23% (31 cases, and 1 with no value). Over amorphous materials of all sorts, they were 1% high and 2% for 50 bond lengths, and 1% high and 13% for 53 coordination numbers. No formation energy or thermal conductivity was compared.", "properties": {"density": {"bar": "met", "least_change_taken_as_resolved": "12%"}, "Young's modulus": {"bar": "missed, with an error in a change of 21% (23% among films), against a bar of 11% and 64% for predicting no change", "least_change_taken_as_resolved": "26%"}, "refractive index": {"bar": "missed, with an error in a change of 4.1% among films, against a bar of 3.5% and 19% for predicting no change", "least_change_taken_as_resolved": "7%"}, "dielectric constant κ": {"bar": "missed, with an error in a change of 37% (45% among films), against a bar of 15% and 90% for predicting no change", "least_change_taken_as_resolved": "57%"}, "Tauc gap": {"bar": "missed, with an error in a change of 23%, against a bar of 9% and 39% for predicting no change", "least_change_taken_as_resolved": "26%"}, "mean bond length": {"bar": "missed, with an error in a change of 2.7% among films, against a bar of 2% and 22% for predicting no change", "least_change_taken_as_resolved": "4%"}, "mean coordination number": {"bar": "missed, with an error in a change of 13% (15% among films), against a bar of 10% and 69% for predicting no change", "least_change_taken_as_resolved": "17%"}}}, "density_g_per_cm3": {"mean": 2.738, "standard_error": 0.058, "cells": 6}, "youngs_modulus_gpa": {"mean": 70.561, "standard_error": 5.095, "cells": 6}, "refractive_index": {"mean": 1.545, "standard_error": 0.015, "cells": 4}, "static_dielectric_constant": {"mean": 5.769, "standard_error": 0.102, "cells": 4}, "tauc_gap_ev": {"mean": 6.609, "standard_error": 0.066, "cells": 4}, "mean_coordination": {"mean": 4.218, "standard_error": 0.048, "cells": 6}, "mean_bond_length_angstrom": {"mean": 1.815, "standard_error": 0.012, "cells": 6}, "formation_energy_ev_per_atom": {"mean": -3.03, "standard_error": 0.01, "cells": 6}, "reuss_lower_bound_on_youngs_modulus_gpa": 63.487, "neighbours": {"Al": {"O": {"number": 4.106, "median_distance_angstrom": 1.761}}, "B": {"O": {"number": 3.045, "median_distance_angstrom": 1.375}}, "Ba": {"O": {"number": 7.389, "median_distance_angstrom": 2.814}}, "O": {"Al": {"number": 0.717, "median_distance_angstrom": 1.761}, "B": {"number": 0.177, "median_distance_angstrom": 1.375}, "Ba": {"number": 0.352, "median_distance_angstrom": 2.814}, "Si": {"number": 1.209, "median_distance_angstrom": 1.621}}, "Si": {"O": {"number": 4.009, "median_distance_angstrom": 1.621}}}, "spectrum": {"note": "Near and below the gap it includes the defect states that so fast a quench leaves.", "photon_energy_ev": [5.6, 6.1, 6.6, 7.1, 7.6, 8.1, 8.6, 9.1, 9.6], "epsilon_2": [0.001, 0.015, 0.042, 0.086, 0.208, 0.427, 0.686, 0.963, 1.235]}, "notes_on_the_results": {"remarks": ["HSE06's highest filled and lowest empty levels at Γ, which may be a defect's, lie 5.70, 5.77, 5.08, 5.82 eV apart in the cells. It puts the six levels on each side of the gap 1.10 eV further apart, on average, than r²SCAN does.", "Tauc's line is fitted to the cells' mean r²SCAN spectrum of independent electrons, raised by that much, where α is 30,000 to 200,000 cm⁻¹. α first reaches 10,000 cm⁻¹ at 6.75 eV and 100,000 cm⁻¹ at 8.15 eV.", "The cells' own indices are 1.577, 1.564, 1.518, 1.521, and those cells' mean density is 2.737 g/cm³."]}, "run_times": ["melt and quench on the learned potential PET-MAD-S 1.6 (with VASP's single points, to correct its pressure), 6 runs (98 to 103 atoms): 4,525 to 13,318 s each on 4 vCPUs (AMD EPYC, Intel Xeon).", "r²SCAN+rVV10 relaxation in VASP, 6 runs (98 to 103 atoms): 384 to 1,438 s each on 16 vCPUs (AMD EPYC).", "r²SCAN response to a field in VASP, 4 runs (98 to 103 atoms): 1,039 to 2,232 s each on 16 vCPUs (AMD EPYC, Intel Xeon).", "r²SCAN+rVV10 force constants in VASP, 4 runs (98 to 103 atoms): 396 to 700 s each on 16 vCPUs (AMD EPYC, Intel Xeon).", "r²SCAN+rVV10 elastic constants in VASP, 6 runs (98 to 103 atoms): 959 to 1,505 s each on 16 vCPUs (AMD EPYC, Intel Xeon).", "HSE06 levels in VASP, 4 runs (98 to 103 atoms): 133 to 305 s each on 16 vCPUs (AMD EPYC, Intel Xeon).", "r²SCAN optical spectrum in VASP, 4 runs (98 to 103 atoms): 507 to 949 s each on 16 vCPUs (AMD EPYC, Intel Xeon).", "r²SCAN response to a field in VASP (again, by damped steps, as the Born charges had missed their sum rule), 2 runs (98 to 103 atoms): 1,783 to 2,936 s each on 16 vCPUs (AMD EPYC, Intel Xeon)."]}